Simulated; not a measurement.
{"formula": "Pa3B2C4", "space_group": "Immm", "property": "plasma frequency and Fermi velocity", "method": {"name": "r²SCAN", "program": "The DFT code and BoltzTraP2 26.3.1", "known_error": "In our tests on 28 metals, its plasma frequencies missed the measured ones by 13% in the median and were mostly too high, most of all in the magnets Fe and FeSn, at 1.7 and 2.6 times the measured."}, "notes": ["BoltzTraP2 interpolated the bands from 903 irreducible k-points. The sums over the Fermi surface are at 300 K, without spin–orbit coupling. The plasma frequency is Drude's, unscreened. All electrons are taken to have one mean free path λ, which isn't calculated. Correlations that make electrons heavier are left out.", "In reality an actinide's 5f bands are much changed by spin–orbit coupling and by correlation, which are left out, so these figures are only a rough guide wherever those bands reach the Fermi level.", "The remaining notes are on the crystal's structure and ground state.", "Few compounds of Pa have been made, so a missing competing phase is likelier than usual.", "DFT can miss strong correlation in the 5f bands of protactinium, so the real states at the Fermi level may be quite different."], "values": {"plasma_frequency_eV": 2.89, "rms_fermi_velocity_1e5_m_per_s": 3.11, "resistivity_times_mean_free_path_1e-16_ohm_m2": 19.4, "lowest_plasma_frequency_eV": 1.88, "highest_plasma_frequency_eV": 3.41, "resistivity_times_mean_free_path_along_best_axis_1e-16_ohm_m2": 14.7, "resistivity_times_mean_free_path_along_worst_axis_1e-16_ohm_m2": 40.3}, "structure": {"cell": {"a": 3.46, "b": 6.232, "c": 10.74}, "sites": [["Pa", "2a", 0, 0, 0], ["Pa", "4j", 0.5, 0, 0.3062], ["B", "4h", 0, 0.144, 0.5], ["C", "8l", 0, 0.2673, 0.3732]], "relaxed_in": "r²SCAN", "starting_structure": "a calculated one from the Open Quantum Materials Database"}, "ground_state": {"method": "r²SCAN", "program": "dft", "energy_above_hull_meV_per_atom": 0, "magnetic_order": "none"}, "notes_on_the_results": {"notes": ["The plasma frequency is 3.41 eV along a, 3.13 along b and 1.88 along c, with a root mean square of 2.89. On their own k-mesh, these sums have 0.42 states per eV and atom at the Fermi level.", "The resistivity times λ is 14.7 × 10⁻¹⁶ Ω m² along a, 16.2 along b and 40.3 along c, with a harmonic mean of 19.4."]}, "run_times": {"this_property": ["r²SCAN single point with band energies (9 atoms, 432 k-points, bands at 134 k-points): 9 s on 4 vCPUs (AMD EPYC).", "r²SCAN single point with band energies, 4 runs (9 atoms, 432 k-points): from 4 s (bands at 290 k-points) to 34 s (bands at 320 k-points) on 16 vCPUs, summing to 54 s.", "BoltzTraP2, band interpolation and Boltzmann transport, 3 runs (9 atoms, 4 bands): from 4 s (134 irreducible k-points) to 4 s (903 irreducible k-points) on 4 vCPUs, summing to 12 s.", "Together these used 16 vCPU-minutes."]}}